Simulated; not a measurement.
{"formula": "KCeMnWO6", "space_group": "R3m", "property": "band gap", "method": {"name": "HSE06, without phonons or spin–orbit coupling", "program": "dft", "known_error": "In our tests on 44 magnetic insulators of 3d metals, HSE06 missed the measured gap, mostly an edge of absorption, by 0.7 eV on average, and was usually too wide."}, "notes": ["Whether the gap is direct is judged in the zone of the magnetic cell, which is twice as large as the crystal's primitive cell and folds its bands.", "Excitations within a partly filled d shell can absorb light far below this gap.", "Spin–orbit coupling, which is left out, splits a partly filled f shell, and may change this gap markedly.", "The remaining notes are on the crystal's structure and ground state.", "An order of f orbitals can distort a crystal far more here than it really does.", "r²SCAN+U can choose the wrong magnetic order, or give one to a crystal that really has none."], "caution": "The crystal's structure or ground state is in some doubt; see the notes after the results.", "structure": {"cell": {"a": 5.742, "c": 13.903}, "sites": [["K", "3a", 0, 0, 0], ["Ce", "3a", 0, 0, 0.4758], ["Mn", "3a", 0, 0, 0.7492], ["W", "3a", 0, 0, 0.2499], ["O", "9b", 0.1503, 0.8497, 0.3442], ["O", "9b", 0.1742, 0.8258, 0.8464]], "relaxed_in": "r²SCAN+U (U = 1 eV on Ce, 1.7 eV on Mn and 3 eV on W)", "starting_structure": "a calculated one from the Alexandria database"}, "values": {"band_gap_eV": 2.96, "gap_type": "direct", "least_direct_gap_eV": 2.96, "band_gap_with_spin_orbit_eV": null, "sizes_of_the_largest_moments_within_atomic_spheres_μB": {"Mn": 4.12, "Ce": 0.95}}, "ground_state": {"method": "r²SCAN+U", "program": "dft", "energy_above_hull_meV_per_atom": 71, "band_gap_eV": 1.86, "band_gap_with_spin_orbit_eV": 1.83, "magnetic_order": "antiferromagnetic"}, "notes_on_the_results": {"notes": ["HSE06 with spin–orbit coupling isn't set up here for magnets. The change that the coupling makes in r²SCAN+U would leave a gap of 2.92 eV, but what it does to this partly filled shell there needn't hold in HSE06.", "The remaining notes are on the crystal's structure and ground state.", "The crystal's relaxation began in space group F-43m with 10 atoms in the primitive cell, and didn't keep that symmetry.", "Another structure of this formula, one from the Materials Project in space group Cm, lies 41 meV per atom below the crystal.", "In rougher runs, whose k-points may differ, another magnetic order lies only 1.1 meV per Ce or Mn atom above the one that is given, and has a gap in r²SCAN+U that is about 0.3 eV narrower."]}, "run_times": {"this_property": ["HSE06 single point with band energies, with its SCF unconverged, 2 runs (20 atoms, 30 k-points, bands at 6 k-points, spin-polarised): 2.3 to 4.6 min each on 16 vCPUs (Intel Xeon).", "PBEsol+U single point, 2 runs (20 atoms, 15 k-points, spin-polarised): 41 s to 1.9 min each on 4 vCPUs (Intel Xeon).", "PBEsol+U search for the lowest filling of the orbitals (20 atoms, 15 k-points, spin-polarised, light settings): 2.0 min on 4 vCPUs (Intel Xeon).", "HSE06 single point with band energies (20 atoms, 30 k-points, bands at 6 k-points, spin-polarised): 3.7 min on 16 vCPUs (AMD EPYC).", "Together these used 3.1 vCPU-hours."]}}